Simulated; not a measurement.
{"material": "amorphous B₀.₆Si₀.₄O₁.₂₄N₀.₃₁ on 4H-SiC", "family": "amorphous insulators on GaN and silicon carbide", "design": {"channel": "4H-SiC", "host": "B", "guest": "Si", "share": 0.4, "nitrogen": 0.2}, "what": "one cell of amorphous B₀.₆Si₀.₄O₁.₂₄N₀.₃₁", "formula": "B30N16O61Si20", "method": "Quenched from the melt with the learned potential PET-MAD, which also gave the vibrations, and relaxed with its cell in r²SCAN (our DFT code). The gap with vibrations is from one snapshot, so its difference from the gap at rest is noisy. A gap is at Γ. It passes over one filled level for every 20 anions, and up to as many empty ones that are spread over fewer than ten atoms. The optical permittivity is from r²SCAN in VASP.", "check_against_measurements": {"summary": "Barriers for holes were compared with 18 photoemission values from three groups, mostly of simple oxides on GaN. A change of insulator within one group's values was 0.63 eV off, against 1.03 eV for predicting no change, but among the metal oxides alone it was hardly better than predicting no change. Barriers for electrons failed the same check (1.6 eV off, no better than no change), and oxynitrides, the interface's own dipole and the other properties are unchecked.", "properties": {"barrier for holes": {"bar": "missed, with an error in a change of 0.63 eV, where 0.5 was allowed and predicting no change gives 1.03", "least_change_taken_as_resolved": "0.65 eV"}}, "failed": {"barrier for electrons": "an error in a change of 1.63 eV, against a bar of 0.50 and 1.60 for predicting no change"}}, "known_limit": "Against 12 measured cases on GaN and SiC, ten of this method's conduction edges were within about 0.8 eV, as often high as low. MgO's was about 3 eV too low, and that of an oxide of Al and Ti 1.5 eV too high. So a change in the barrier for electrons between insulators was no better than predicting none.", "caveats": ["By our own rule, a cell is partly crystallised if its cations' strongest Bragg peak is over half a perfect crystal's. Glassy ones have 0.15 to 0.4 of it, and some lie between.", "The hybrid's gaps of these glasses can miss those of real films by about 2 eV either way. Silica's is 9.9 eV against a measured 8.9 (Afanas'ev and Stesmans, 2000), and MgO's barriers on GaN are 2.3 eV for holes and 0.1 for electrons, against a measured 1.2 and 2.8 (Supardan and colleagues, 2019)."], "quench_ps": 13.8, "partly_crystallised": false, "density_g_cm3": 2.004, "optical_permittivity_zz": 2.293, "gap_ev": {"r2scan": 5.558, "hse06": 6.49, "dielectric_dependent_pbe0": 8.935, "dielectric_dependent_pbe0_with_vibrations": 8.648}, "cations": {"B": {"anions_around": 2.867, "median_bond_angstrom": 1.373}, "Si": {"anions_around": 4.0, "median_bond_angstrom": 1.628}}, "largest_force_left_ev_angstrom": 0.021, "structure_from_learned_potential": {"lattice_angstrom": [[11.993, 0.0, 0.0], [0.0, 11.993, 0.0], [0.0, 0.0, 11.993]], "sites_fractional": [["O", 0.5528, 0.7771, 0.8961], ["N", 0.3536, 0.7781, 0.6535], ["Si", 0.7209, 0.3826, 0.2112], ["O", 0.7106, 0.0929, 0.3092], ["B", 0.7815, 0.7031, 0.4129], ["Si", 0.861, 0.738, 0.0643], ["O", 0.1777, 0.9599, 0.2691], ["B", 0.5208, 0.4154, 0.2871], ["B", 0.5779, 0.0415, 0.6474], ["O", 0.811, 0.2996, 0.7258], ["O", 0.7429, 0.4237, 0.5251], ["O", 0.0303, 0.8459, 0.7514], ["Si", 0.3495, 0.4698, 0.8399], ["B", 0.6161, 0.9928, 0.0156], ["O", 0.3734, 0.2203, 0.0566], ["B", 0.3448, 0.0133, 0.8566], ["O", 0.9806, 0.7141, 0.002], ["Si", 0.6386, 0.4618, 0.6077], ["N", 0.401, 0.9074, 0.8263], ["B", 0.1284, 0.2715, 0.9852], ["O", 0.5575, 0.3549, 0.6035], ["O", 0.891, 0.6683, 0.77], ["O", 0.2216, 0.426, 0.5184], ["B", 0.9346, 0.8432, 0.32], ["O", 0.5222, 0.3336, 0.9981], ["O", 0.9341, 0.2899, 0.5775], ["B", 0.2635, 0.708, 0.6421], ["O", 0.8525, 0.8675, 0.8736], ["N", 0.6867, 0.2568, 0.153], ["O", 0.4558, 0.6658, 0.2662], ["O", 0.1772, 0.615, 0.0264], ["B", 0.1693, 0.5536, 0.7266], ["B", 0.8607, 0.9648, 0.1637], ["O", 0.8376, 0.8534, 0.6588], ["O", 0.1143, 0.1476, 0.2642], ["N", 0.8824, 0.7521, 0.3801], ["B", 0.3111, 0.4753, 0.4677], ["Si", 0.1617, 0.8309, 0.2341], ["O", 0.5517, 0.6784, 0.0953], ["O", 0.7755, 0.5935, 0.3744], ["N", 0.6321, 0.4274, 0.3172], ["O", 0.2984, 0.5616, 0.3948], ["B", 0.4941, 0.8752, 0.897], ["O", 0.71, 0.9737, 0.952], ["Si", 0.9471, 0.5451, 0.7877], ["O", 0.4285, 0.3999, 0.2482], ["N", 0.0324, 0.7881, 0.2712], ["O", 0.0437, 0.3424, 0.954], ["Si", 0.3508, 0.6787, 0.3527], ["O", 0.2849, 0.1002, 0.1799], ["Si", 0.1145, 0.7335, 0.0064], ["O", 0.1499, 0.2633, 0.6491], ["B", 0.7688, 0.2995, 0.8244], ["O", 0.8648, 0.6655, 0.1767], ["B", 0.3311, 0.8578, 0.743], ["B", 0.8905, 0.3542, 0.6592], ["O", 0.2592, 0.1065, 0.5891], ["O", 0.8721, 0.0776, 0.6336], ["O", 0.615, 0.05, 0.1126], ["O", 0.2557, 0.7551, 0.2954], ["O", 0.1587, 0.7817, 0.8893], ["N", 0.7243, 0.2919, 0.9201], ["O", 0.6906, 0.4468, 0.094], ["B", 0.1603, 0.1611, 0.5953], ["B", 0.2509, 0.1346, 0.881], ["N", 0.4857, 0.0865, 0.6258], ["O", 0.2654, 0.0337, 0.9407], ["B", 0.134, 0.8392, 0.795], ["Si", 0.6523, 0.3285, 0.0306], ["O", 0.8921, 0.1361, 0.4229], ["N", 0.6051, 0.57, 0.5176], ["O", 0.9619, 0.4613, 0.0913], ["Si", 0.7109, 0.1213, 0.1765], ["Si", 0.3684, 0.1509, 0.6612], ["O", 0.0684, 0.1157, 0.548], ["B", 0.1076, 0.2439, 0.2024], ["B", 0.1921, 0.0673, 0.2377], ["B", 0.5763, 0.5178, 0.8105], ["N", 0.3384, 0.1192, 0.798], ["O", 0.1638, 0.8187, 0.0991], ["O", 0.1746, 0.2148, 0.896], ["O", 0.2199, 0.8918, 0.741], ["Si", 0.9522, 0.6693, 0.2821], ["O", 0.8433, 0.3979, 0.2634], ["O", 0.9134, 0.485, 0.9044], ["B", 0.8047, 0.9134, 0.9661], ["Si", 0.9032, 0.804, 0.7662], ["O", 0.832, 0.0737, 0.1344], ["B", 0.4473, 0.3598, 0.5765], ["Si", 0.6915, 0.5023, 0.4239], ["O", 0.4728, 0.4799, 0.7821], ["N", 0.184, 0.6378, 0.6454], ["O", 0.6616, 0.5028, 0.7341], ["Si", 0.9408, 0.1581, 0.5468], ["O", 0.0046, 0.5452, 0.2913], ["N", 0.8856, 0.9471, 0.2823], ["N", 0.368, 0.2923, 0.6331], ["O", 0.3349, 0.5835, 0.9117], ["N", 0.8503, 0.882, 0.0766], ["O", 0.9205, 0.461, 0.6833], ["O", 0.0802, 0.5568, 0.7966], ["O", 0.3555, 0.6315, 0.1036], ["O", 0.4167, 0.4382, 0.4966], ["B", 0.9753, 0.4289, 0.9837], ["B", 0.4379, 0.7581, 0.568], ["B", 0.4553, 0.6569, 0.1521], ["O", 0.5994, 0.5682, 0.9082], ["Si", 0.6143, 0.6833, 0.9755], ["N", 0.2482, 0.4593, 0.7402], ["O", 0.0484, 0.3299, 0.2468], ["O", 0.747, 0.7043, 0.9964], ["O", 0.4026, 0.7409, 0.4615], ["N", 0.1695, 0.2482, 0.0966], ["O", 0.6989, 0.7476, 0.4763], ["O", 0.5468, 0.7503, 0.5963], ["B", 0.2911, 0.6084, 0.0138], ["B", 0.4124, 0.3083, 0.9964], ["O", 0.5166, 0.955, 0.9767], ["O", 0.3425, 0.3673, 0.9282], ["B", 0.2777, 0.1895, 0.109], ["Si", 0.9679, 0.4335, 0.2223], ["B", 0.6171, 0.6884, 0.5293], ["Si", 0.8159, 0.036, 0.3727], ["Si", 0.2431, 0.3605, 0.6372], ["Si", 0.7932, 0.9701, 0.6104], ["O", 0.772, 0.9638, 0.478], ["O", 0.6729, 0.9946, 0.6715]]}, "structure_after_r2scan": {"lattice_angstrom": [[12.155, 0.166, -0.334], [0.166, 11.894, 0.02], [-0.334, 0.02, 11.968]], "sites_fractional": [["O", 0.5555, 0.7799, 0.8987], ["N", 0.3555, 0.7673, 0.6479], ["Si", 0.7397, 0.3898, 0.2151], ["O", 0.7032, 0.0904, 0.2953], ["B", 0.7944, 0.6964, 0.4274], ["Si", 0.8617, 0.7349, 0.0697], ["O", 0.1853, 0.9611, 0.2739], ["B", 0.5549, 0.381, 0.3209], ["B", 0.5614, 0.0367, 0.6348], ["O", 0.8211, 0.3057, 0.7479], ["O", 0.7361, 0.4126, 0.5538], ["O", 0.026, 0.8445, 0.7388], ["Si", 0.339, 0.4647, 0.8361], ["B", 0.6271, 0.0074, 0.9924], ["O", 0.3825, 0.2162, 0.0598], ["B", 0.3427, 0.0097, 0.8464], ["O", 0.977, 0.7067, 0.0086], ["Si", 0.625, 0.4634, 0.6139], ["N", 0.3983, 0.9026, 0.8176], ["B", 0.1377, 0.2717, 0.9841], ["O", 0.5461, 0.3564, 0.6093], ["O", 0.8893, 0.6722, 0.7686], ["O", 0.2115, 0.4259, 0.5015], ["B", 0.9343, 0.8435, 0.3312], ["O", 0.5161, 0.35, 0.0235], ["O", 0.9189, 0.2879, 0.5864], ["B", 0.2636, 0.7012, 0.6314], ["O", 0.8684, 0.87, 0.8778], ["N", 0.703, 0.268, 0.1502], ["O", 0.4534, 0.6577, 0.2628], ["O", 0.1816, 0.6257, 0.0374], ["B", 0.1656, 0.5539, 0.7162], ["B", 0.8603, 0.9637, 0.1673], ["O", 0.8245, 0.8562, 0.661], ["O", 0.1389, 0.1543, 0.2671], ["N", 0.8885, 0.7489, 0.3899], ["B", 0.3006, 0.4802, 0.465], ["Si", 0.1558, 0.8349, 0.2371], ["O", 0.5546, 0.6858, 0.1012], ["O", 0.802, 0.5798, 0.4093], ["N", 0.6623, 0.4188, 0.3297], ["O", 0.2935, 0.5533, 0.3768], ["B", 0.4986, 0.8801, 0.8854], ["O", 0.7219, 0.9799, 0.9396], ["Si", 0.9505, 0.5492, 0.7844], ["O", 0.4612, 0.3479, 0.3098], ["N", 0.0351, 0.7929, 0.2873], ["O", 0.0506, 0.3442, 0.9561], ["Si", 0.3486, 0.6701, 0.3427], ["O", 0.296, 0.0895, 0.177], ["Si", 0.1062, 0.7382, 0.0097], ["O", 0.1402, 0.2668, 0.632], ["B", 0.7642, 0.3174, 0.8349], ["O", 0.8703, 0.6666, 0.1862], ["B", 0.3285, 0.8458, 0.7377], ["B", 0.8831, 0.3569, 0.6672], ["O", 0.2433, 0.1044, 0.5776], ["O", 0.8551, 0.0787, 0.6367], ["O", 0.6227, 0.0717, 0.0847], ["O", 0.2552, 0.7497, 0.2803], ["O", 0.1444, 0.786, 0.893], ["N", 0.7016, 0.3179, 0.9165], ["O", 0.6924, 0.4628, 0.1047], ["B", 0.1454, 0.1593, 0.5887], ["B", 0.252, 0.1335, 0.8734], ["N", 0.4644, 0.0736, 0.6093], ["O", 0.2713, 0.0311, 0.9328], ["B", 0.1282, 0.8336, 0.7903], ["Si", 0.6487, 0.3481, 0.0366], ["O", 0.8749, 0.1385, 0.4268], ["N", 0.6106, 0.5685, 0.5136], ["O", 0.9746, 0.4702, 0.0902], ["Si", 0.716, 0.1289, 0.1663], ["Si", 0.3553, 0.1458, 0.6491], ["O", 0.0496, 0.1078, 0.5606], ["B", 0.1293, 0.2489, 0.2012], ["B", 0.2075, 0.0661, 0.2391], ["B", 0.5626, 0.5198, 0.8172], ["N", 0.3311, 0.1165, 0.787], ["O", 0.1403, 0.8316, 0.1016], ["O", 0.1767, 0.2148, 0.8929], ["O", 0.2164, 0.8721, 0.7367], ["Si", 0.9617, 0.6713, 0.2932], ["O", 0.8657, 0.4023, 0.2582], ["O", 0.9232, 0.4908, 0.9016], ["B", 0.8138, 0.9155, 0.9644], ["Si", 0.9027, 0.8079, 0.7645], ["O", 0.8355, 0.0747, 0.1353], ["B", 0.4355, 0.3652, 0.5837], ["Si", 0.7096, 0.4947, 0.4433], ["O", 0.4611, 0.479, 0.7882], ["N", 0.1817, 0.6367, 0.6346], ["O", 0.6424, 0.5115, 0.7395], ["Si", 0.9244, 0.1564, 0.5539], ["O", 0.0214, 0.5483, 0.2961], ["N", 0.8802, 0.9455, 0.2884], ["N", 0.3582, 0.2883, 0.6218], ["O", 0.3079, 0.5796, 0.9011], ["N", 0.8514, 0.8808, 0.0794], ["O", 0.9164, 0.4646, 0.6822], ["O", 0.0811, 0.5643, 0.7868], ["O", 0.3721, 0.6135, 0.0873], ["O", 0.4012, 0.4606, 0.5224], ["B", 0.9858, 0.4343, 0.9841], ["B", 0.4363, 0.75, 0.5622], ["B", 0.4605, 0.6523, 0.1488], ["O", 0.5878, 0.5678, 0.9172], ["Si", 0.6138, 0.6838, 0.9821], ["N", 0.2402, 0.4534, 0.7302], ["O", 0.0723, 0.3373, 0.243], ["O", 0.7461, 0.7012, 0.0016], ["O", 0.3939, 0.7282, 0.4574], ["N", 0.1846, 0.2472, 0.0953], ["O", 0.7042, 0.743, 0.4755], ["O", 0.5472, 0.7521, 0.5835], ["B", 0.2881, 0.6068, 0.0089], ["B", 0.4139, 0.3094, 0.0037], ["O", 0.5292, 0.9728, 0.9464], ["O", 0.3426, 0.362, 0.9263], ["B", 0.2899, 0.1823, 0.1083], ["Si", 0.986, 0.4393, 0.2213], ["B", 0.6198, 0.6883, 0.5229], ["Si", 0.8057, 0.0356, 0.371], ["Si", 0.2338, 0.3597, 0.6223], ["Si", 0.7783, 0.9726, 0.6076], ["O", 0.7602, 0.965, 0.4738], ["O", 0.6592, 0.9964, 0.6617]]}, "run_times": ["r²SCAN and HSE06 on the channel's crystal in our DFT code (8 atoms): 8 s on 16 vCPUs (Intel Xeon).", "melt, quench and vibrations of the glass with PET-MAD, 6 runs (127 atoms): 1,060 to 2,580 s each on 4 vCPUs (AMD EPYC, Intel Xeon).", "r²SCAN relaxation of the glass in our DFT code, 6 runs (127 atoms): 140 to 562 s each on 16 vCPUs (AMD EPYC, Intel Xeon).", "levels of the glass in our DFT code, once with HSE06 and twice with dielectric-dependent PBE0, 6 runs (127 atoms): 195 to 533 s each on 16 vCPUs (AMD EPYC, Intel Xeon).", "melt and quench of the insulator on the channel with PET-MAD, 10 runs (301 atoms): 1,442 to 1,920 s each on 16 vCPUs (AMD EPYC).", "r²SCAN relaxation of the stack in our DFT code, 10 runs (397 atoms): 158 to 497 s each on 16 vCPUs (AMD EPYC, Intel Xeon)."]}